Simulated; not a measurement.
{"formula": "TaFe", "space_group": "R-3m", "property": "orbital make-up of the electronic states", "method": {"name": "r²SCAN, with Löwdin's projections of the states", "program": "our DFT code", "known_error": "In our tests on 61 crystals, our DFT code and VASP agreed within 0.05 eV on a centre and 1 point on a share nine times in ten, but another choice of orbitals often changes a share by 10 to 60% of itself, and typically moves a centre by 0.1 eV, or by 0.3 for an early metal's d and 0.7 for a metal's p."}, "notes": ["Our DFT code projects the states on free atoms' orbitals, made orthogonal by Löwdin's method, and our own script averages over energy, so counts and shares are approximate.", "A shell's centre is the mean energy of the middle 80% of its filled states, over all its element's atoms, and its marks are the means around their 10% and 90% points. Its count includes its share of the bonds, so a formally empty shell has one too.", "Energies are from the Fermi level, and states are counted down to −12 eV, or −17 for Ta 5d. A shell may have gaps between its marks, so its centre is a mean and needn't be a level. Weight in a distant band can pull a mark far out, and the centre too.", "Densities of states are of both spins, and are converged to about 5%, except beside narrow peaks and in dips. Those at the Fermi level are averaged over about 0.1 eV, so beside a steep edge they take in its tail.", "The rest of the states lies in shells that aren't named, such as most elements' outer s, or in no orbital, as between the atoms. Most metals' empty p shells aren't projected on, so their neighbours' counts and shares take in part of that weight.", "These states are calculated without spin–orbit coupling, which would split Ta 5d.", "The remaining notes are on the crystal's structure and ground state.", "r²SCAN puts the magnetic metals Cr, Fe and Co too low in energy beside many of their compounds, so one that has been made can seem unstable, most of all where that element is among its competing phases.", "r²SCAN can give a metal moments that are too large, or that the real one lacks, and can choose the wrong order."], "structure": {"cell": {"a": 4.911, "c": 54.35}, "sites": [["Ta", "3a", 0, 0, 0], ["Ta", "6c", 0, 0, 0.0849], ["Ta", "6c", 0, 0, 0.174], ["Ta", "6c", 0, 0, 0.2253], ["Ta", "6c", 0, 0, 0.273], ["Ta", "6c", 0, 0, 0.3254], ["Ta", "6c", 0, 0, 0.4176], ["Fe", "3b", 0, 0, 0.5], ["Fe", "18h", 0.1642, 0.8358, 0.6273], ["Fe", "18h", 0.1675, 0.8325, 0.5368]], "relaxed_in": "r²SCAN", "starting_structure": "a calculated one from the Materials Project"}, "values": {"filled_shells": {"Ta 5d": {"electrons_per_atom": 4.1, "centre_eV": -2.32, "lower_mark_eV": -4.7, "upper_mark_eV": -0.5}, "Fe 3d": {"electrons_per_atom": 6.7, "centre_eV": -2.6, "lower_mark_eV": -4.4, "upper_mark_eV": -1.0}}, "states_at_the_fermi_level_per_eV_per_atom": 0.77, "mean_states_per_eV_per_atom_in_ranges_from_the_fermi_level": {"−1.5 to 0 eV": 1.08, "−0.3 to 0 eV": 0.76, "0 to 0.3 eV": 0.69, "0 to 1.5 eV": 0.9}, "shares_at_the_fermi_level_percent": {"Ta 5d": 50, "Fe 3d": 39, "the rest": 11}, "states_at_the_fermi_level_per_eV_per_atom_of_its_element": {"Ta 5d": 0.77, "Fe 3d": 0.6}}, "ground_state": {"method": "r²SCAN", "program": "our DFT code", "energy_above_hull_meV_per_atom": 1, "magnetic_order": "antiferromagnetic"}, "notes_on_the_results": {"notes": ["Within 1.5 eV of the Fermi level the density of states, per eV and atom and averaged over about 0.1 eV, is highest (1.84) at −1.40 eV. Within 1.5 eV of the Fermi level it is lowest (0.66) at +0.15 eV."]}, "run_times": {"this_property": ["Our DFT code, r²SCAN single point with density of states (52 atoms, 9×9×9 k-mesh, 16×16×16 k-mesh for the density of states, spin-polarised): 40 min on 32 vCPUs (Intel Xeon)."]}}